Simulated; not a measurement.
{"material": "amorphous Al₈₂Zr₁₈ oxide", "nominal_atomic_percent": {"Al": 31.66, "O": 61.39, "Zr": 6.95}, "how_its_cells_were_made": "The learned potential PET-MAD-S 1.6 cooled 6 melts of about 101 atoms (starting temperature 3000 to 3400 K) at 66 to 75 K/ps, with its pressure corrected to DFT's, to 45% of their starting temperature, and then to 300 K in a few ps. VASP, in r²SCAN+rVV10 without spin, then relaxed each glass's atoms and volume at 0 K. Springs kept the hot anions from pairing. So fast a quench leaves more disorder than a real glass has, and the composition may really crystallise or unmix.", "cell": "Number 4 of 6. One cell's values scatter about the glass's.", "atoms_in_the_cell": {"Al": 32, "O": 62, "Zr": 7}, "structure": {"method": "A learned potential's quench, last relaxed in r²SCAN+rVV10 by our DFT code.", "cubic_cell_side_angstrom": 10.412, "positions_angstrom": {"Al": [[9.04, 7.3, 5.74], [9.18, 1.8, 0.14], [6.14, 2.0, 10.25], [0.66, 8.19, 7.33], [0.88, 3.7, 9.47], [5.51, 4.87, 3.43], [9.94, 4.72, 1.39], [10.39, 7.74, 2.67], [5.95, 9.93, 1.12], [4.94, 8.3, 7.03], [4.63, 1.87, 2.77], [0.5, 6.98, 10.04], [0.94, 5.12, 6.56], [8.9, 9.19, 0.3], [4.21, 5.2, 5.94], [6.6, 10.38, 7.98], [8.33, 6.0, 3.18], [5.51, 4.08, 8.44], [9.35, 3.56, 5.09], [4.78, 6.41, 0.6], [3.76, 4.01, 0.64], [1.48, 2.7, 1.68], [6.09, 10.25, 4.8], [7.71, 2.85, 2.73], [0.85, 0.62, 9.23], [2.52, 10.14, 7.06], [7.38, 5.02, 6.29], [3.87, 0.11, 9.27], [2.24, 7.48, 4.79], [2.96, 5.86, 8.3], [9.08, 10.37, 6.12], [7.89, 2.46, 7.82]], "O": [[1.13, 7.93, 0.99], [7.26, 9.6, 0.01], [4.05, 4.29, 7.52], [3.17, 8.63, 3.79], [7.78, 2.4, 9.63], [8.35, 4.36, 2.15], [7.9, 10.24, 4.76], [3.26, 3.06, 2.34], [0.97, 4.28, 2.42], [0.64, 4.0, 5.23], [3.28, 0.46, 2.52], [5.42, 8.56, 5.32], [6.56, 6.33, 3.15], [6.01, 3.22, 3.0], [9.29, 7.77, 9.63], [5.11, 1.27, 4.37], [9.54, 6.39, 1.88], [0.15, 5.25, 10.17], [8.63, 3.61, 6.73], [1.87, 8.63, 6.05], [6.0, 9.46, 2.86], [4.08, 5.92, 4.12], [8.7, 2.33, 4.08], [9.13, 9.1, 2.01], [5.15, 3.42, 10.04], [8.47, 5.06, 4.74], [2.39, 5.87, 5.82], [6.9, 5.1, 8.18], [7.67, 6.73, 6.62], [10.28, 3.01, 0.73], [5.88, 4.77, 5.39], [1.58, 7.22, 8.62], [3.52, 3.56, 5.1], [4.43, 9.54, 0.27], [5.58, 0.77, 9.16], [3.24, 1.27, 7.98], [9.44, 8.77, 6.68], [6.43, 8.62, 7.96], [10.4, 0.54, 5.12], [2.26, 3.23, 0.1], [3.78, 9.25, 7.95], [0.14, 2.2, 8.84], [4.71, 5.06, 1.73], [6.26, 6.79, 10.22], [5.7, 0.34, 6.52], [10.39, 6.55, 6.62], [2.26, 0.15, 10.22], [0.75, 9.25, 3.26], [1.3, 6.6, 3.62], [1.57, 4.61, 8.08], [9.1, 7.46, 4.04], [8.32, 1.48, 1.73], [6.16, 2.73, 7.48], [2.91, 0.71, 5.66], [4.09, 7.61, 1.66], [8.18, 0.73, 7.49], [5.63, 1.29, 1.35], [9.85, 0.19, 10.24], [3.6, 5.61, 9.94], [4.29, 6.68, 7.19], [0.8, 1.43, 2.73], [0.97, 9.93, 7.91]], "Zr": [[1.93, 0.19, 4.05], [7.45, 7.06, 8.74], [2.76, 9.18, 1.4], [9.39, 0.34, 3.23], [5.09, 7.78, 3.47], [2.21, 4.68, 3.89], [4.39, 2.05, 6.34]]}}, "density": {"method": "The volume that VASP's r²SCAN+rVV10 gave after the learned potential's quench.", "known_error": "It was 4% from the measured density (root mean square) in 45 oxide glasses and dense films.", "g_per_cm3": 3.67}, "thermal_conductivity": {"method": "Calculated by the harmonic theory of Allen and Feldman, in r²SCAN+rVV10 without spin, by our plane-wave PAW DFT code. That relaxed the cell's atoms again at its volume, to 0.003 eV/Å, and found its force constants by perturbation theory, at 500 eV and Γ. They were interpolated to 4×4×4 wavevectors, with the long-ranged forces of the Born charges. A mode's diffusivity sums its couplings to the others by the heat flux, and we gave that sum's delta function a Gaussian's standard deviation of 1.4 meV, which is four spacings of the lower half of the modes. The modes have Bose–Einstein statistics, and the structure is frozen at every temperature. Anharmonicity, the long free paths of sound waves, any electrons' heat and a film's interfaces are left out.", "known_error": "It usually reads low, and it failed its check on films. For about 55 bulk oxide glasses at room temperature, it gave a median 0.8 of the measured value, and 0.65 to 1.1 for eight in ten. About a quarter of those were measured as diffusivities, which we multiplied by our own heat capacities. For 19 oxide and nitride films the median was 0.8 too, but that range was 0.5 to 1.6, and it predicted the changes between one laboratory's films no better than assuming none. In–Zn and In–Ga–Zn oxides read 0.45 to 0.75, and no oxide of Hf or Zr could be checked. Other temperatures are nearly unchecked, and the cold values can be much lower still, as Si₃N₄'s was at 100 K.", "at_300_k_w_per_m_k": 1.28, "along_x_y_and_z_at_300_k_w_per_m_k": [1.27, 1.24, 1.33], "by_temperature_w_per_m_k": {"100 K": 0.499, "150 K": 0.783, "200 K": 1.0, "250 K": 1.16, "300 K": 1.28, "400 K": 1.43, "500 K": 1.52, "600 K": 1.58}}, "dielectric_response": {"method": "Perturbation theory in r²SCAN+rVV10 by our DFT code, on a shifted 2×2×2 mesh, with the ions' part from the harmonic modes at Γ. One soft mode can dominate that part in a cell.", "known_error": "These weren't themselves checked against measurements. In 356 oxide cells both constants were a median 2% above those of a method in VASP, whose static constant erred by about 25% against measured oxides. That one was 1.6 to 1.8 times too high for five of nine films with much La or Zr, and only 0.4 to 0.6 of the four highest measured constants, those of Nb₂O₅, SrTa₂O₆, LaLuO₃ and a bismuth borate.", "electronic_dielectric_constant": 3.19, "static_dielectric_constant": 11.0, "mean_born_charges_e": {"Al": 2.84, "O": -1.99, "Zr": 4.6}}, "run_times": ["r²SCAN+rVV10 relaxation, perturbation theory with a field and Allen–Feldman sums in our DFT code (101 atoms): 402 s on 16 vCPUs (AMD EPYC)."]}